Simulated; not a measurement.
{"formula": "MgZrO3", "space_group": "R3c", "property": "Seebeck coefficient against doping and temperature", "of": {"carriers": "electrons"}, "method": {"name": "Boltzmann equation at a constant relaxation time, on r²SCAN's bands with spin–orbit coupling", "program": "The DFT code and BoltzTraP2 26.3.1", "known_error": "In our only tests with gaps over 1 eV in r²SCAN, on three oxides and TiCoSb, whose gaps reach 2.2 eV, it fell short of all 14 measured coefficients, typically by a third."}, "notes": ["BoltzTraP2 interpolated the bands from 201 k-points that symmetry leaves distinct, and misses further points near the edges by about 1 meV.", "Each mass is that of one parabolic band with as many electrons and the same conductivity or Seebeck coefficient.", "The values without an axis are for grains of all orientations side by side.", "While one sign of carrier conducts, the coefficient depends on how the relaxation time changes with energy, and not on its length. The second set of values has scattering in proportion to the density of states, which in doped crystals missed measurements by more, nearly always falling short, and sometimes had the wrong sign.", "Doping only moves the Fermi level in the static crystal's bands, which is crude at 10²¹ per cm³. Phonon drag and polarons are left out, and whether the crystal can be so doped or so heated isn't calculated.", "The remaining notes are on the crystal's structure and ground state.", "The gap in r²SCAN is typically 20 to 30% too narrow, by our tests."], "caution": "Some of these results are doubtful; see the notes after them.", "structure": {"cell": {"a": 5.288, "c": 14.237}, "sites": [["Mg", "6a", 0, 0, 0], ["Zr", "6a", 0, 0, 0.2119], ["O", "18b", 0.0326, 0.3642, 0.2724]], "relaxed_in": "r²SCAN", "starting_structure": "a calculated one from the Alexandria database"}, "values": {"net_doping_per_cm3": [1e+18, 1e+19, 1e+20, 1e+21], "seebeck_coefficient_microvolt_per_K": {"300 K": [-755, -557, -360, -172], "600 K": [-831, -632, -434, -238], "900 K": [-864, -666, -468, -270]}, "seebeck_coefficient_with_scattering_by_density_of_states_microvolt_per_K": {"300 K": [-691, -493, -299, -135], "600 K": [-797, -599, -402, -212], "900 K": [-846, -648, -450, -255]}, "seebeck_coefficient_by_axis_microvolt_per_K": {"a": {"300 K": [-759, -561, -364, -175], "600 K": [-832, -633, -435, -239], "900 K": [-865, -667, -469, -271]}, "c": {"300 K": [-746, -548, -351, -164], "600 K": [-828, -629, -431, -237], "900 K": [-862, -664, -466, -268]}}, "conductivity_over_relaxation_time_1e18_per_ohm_m_s": {"300 K": [0.013, 0.13, 1.3, 12], "600 K": [0.011, 0.11, 1.1, 10], "900 K": [0.0093, 0.093, 0.93, 9.1]}, "conductivity_over_relaxation_time_by_axis_1e18_per_ohm_m_s": {"a": {"300 K": [0.014, 0.14, 1.4, 13], "600 K": [0.012, 0.12, 1.2, 11], "900 K": [0.01, 0.1, 1.0, 9.9]}, "c": {"300 K": [0.011, 0.11, 1.1, 9.8], "600 K": [0.0087, 0.087, 0.87, 8.3], "900 K": [0.0076, 0.076, 0.75, 7.3]}}, "fermi_level_above_the_conduction_band_bottom_eV": {"300 K": [-0.16, -0.1, -0.04, 0.03], "600 K": [-0.38, -0.26, -0.14, -0.02], "900 K": [-0.62, -0.44, -0.26, -0.08]}, "conductivity_mass_in_electron_masses": {"300 K": [2.2, 2.2, 2.2, 2.4], "600 K": [2.6, 2.6, 2.7, 2.7], "900 K": [3.0, 3.0, 3.0, 3.1]}, "seebeck_mass_in_electron_masses": {"300 K": [7.6, 7.6, 7.6, 7.5], "600 K": [6.8, 6.8, 6.8, 6.6], "900 K": [5.9, 5.9, 5.9, 5.7]}, "highest_power_factor_over_relaxation_time_1e10_W_per_m_K2_s": {"300 K": 35, "600 K": 58, "900 K": 66}, "doping_at_that_power_factor_per_cm3": {"300 K": 1e+21, "600 K": 1e+21, "900 K": 1e+21}, "seebeck_coefficient_at_that_power_factor_microvolt_per_K": {"300 K": -172, "600 K": -238, "900 K": -270}, "gap_of_these_bands_eV": 5.29}, "ground_state": {"method": "r²SCAN", "program": "dft", "energy_above_hull_meV_per_atom": 48, "magnetic_order": "none"}, "notes_on_the_results": {"notes": ["The bands have a gap of 5.29 eV, against a gap of 5.31 eV without spin–orbit coupling.", "Within 0.3 eV of their bottom, the conduction bands have minima at a point near k = (0.35, 0.29, 0.06) (6 valleys, in one spin–orbit branch), at a point near k = (0.36, 0.26, 0.06) (6 valleys, in one spin–orbit branch, 0.02 eV higher) and at a point near k = (0.39, 0.2, 0.48) (6 valleys, 0.10 eV higher). Here k is in the reciprocal axes of the conventional cell. Valleys with a barrier of under 15 meV between them count as one. Where the coupling parts the spins, a valley that is named for a point may lie beside it.", "The highest power factor is sought among the dopings of 10¹⁷ to 10²¹ per cm³ that give the coefficient the carriers' own sign, and leave the Fermi level within 0.5 eV of the gap. At 300, 600 and 900 K it is still rising at one of those limits.", "The remaining notes are on the crystal's structure and ground state.", "Learned potentials relaxed some other structures of this formula and put them higher, and DFT didn't calculate them, so one may still be lower."]}, "run_times": {"this_property": ["r²SCAN+SOC single point with band energies, 2 runs (10 atoms, 108 k-points): 10 s (bands at 44 k-points) and 22 s (bands at 184 k-points) on 16 vCPUs (AMD EPYC).", "r²SCAN+SOC single point with band energies (10 atoms, 108 k-points, bands at 5 k-points): 16 s on 4 vCPUs (AMD EPYC).", "BoltzTraP2, band interpolation and Boltzmann transport (10 atoms, 28 bands, 201 irreducible k-points): 17 s on 4 vCPUs (Intel Xeon).", "BoltzTraP2, band interpolation and search for valleys (10 atoms, 28 bands, 201 irreducible k-points): 4 s on 4 vCPUs (Intel Xeon).", "Together these used 11 vCPU-minutes."]}}